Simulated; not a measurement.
{"formula": "Sr2LaTaN4", "space_group": "Pmn2_1", "property": "lattice thermal conductivity", "of": {"temperature_K": 600}, "method": {"name": "the phonons' Boltzmann equation with three-phonon, four-phonon and isotope scattering, and wave-like tunnelling between branches, on forces from r²SCAN", "program": "The DFT code, phono3py 4.13 and FourPhonon 1.3, with our own scripts for the force constants", "known_error": "In our test of r²SCAN near 300 K on 44 crystals that are bonded in three dimensions, it lay typically 13% above single crystals' measured values and 50% above polycrystals', and one in ten was off by a factor of 2."}, "notes": ["The crystal is taken as perfectly ordered, and any mixing of its elements on one kind of site, as in a solid solution, would usually lower the conductivity, and greatly if their masses differ widely.", "The conductivity is a mean over directions, for the perfect lattice as it is at 0 K, whether or not that survives to this temperature.", "The force constants were fitted to the forces in 86 randomly displaced supercells, with Born charges found by perturbation theory with r²SCAN.", "The strongest bonds set the cubic forces' share, which says little of a loosely held atom.", "The carriers' medians are weighted by the heat that each mode carries, and that of the free path needn't be the product of the other two. These medians follow whichever modes still carry the heat, so more scattering can raise them.", "Branches are counted from the lowest at each wavevector.", "The phonons' mesh has 441 wavevectors, and a listed mode's share of the heat is that of all its equivalent wavevectors together. The modes nearest Γ also stand for the longer waves that the mesh misses, so their shares, and those of the lowest frequencies, depend on the mesh.", "Tunnelling between branches is in the conductivity, and is left out of the shares of the heat and of the medians.", "Wavevectors q are in the reciprocal axes of the conventional cell.", "The values leave out spin–orbit coupling.", "The remaining notes are on the crystal's structure and ground state.", "The gap in r²SCAN is typically 20 to 30% too narrow, by our tests."], "caution": "Some of these results are doubtful; see the notes after them.", "values": {"conductivity_W_per_m_K": 3.6, "conductivity_by_axis_W_per_m_K": {"a": 3.7, "b": 2.6, "c": 4.6}, "isotopically_pure_conductivity_W_per_m_K": 3.6, "conductivity_in_100_nm_grains_W_per_m_K": 2.8, "conductivity_by_axis_within_one_100_nm_grain_W_per_m_K": {"a": 2.9, "b": 1.9, "c": 3.6}, "frequency_below_which_heat_is_carried_in_100_nm_grains_cm-1": {"50%": 59, "90%": 142}, "percent_of_heat_by_the_lowest_three_branches_in_100_nm_grains": 54, "lattice_thermal_diffusivity_mm2_per_s": 1.8, "isochoric_heat_capacity_MJ_per_m3_K": 2.0, "heat_carriers": {"median_free_path_nm": 21, "median_speed_km_per_s": 2.4, "median_lifetime_ps": 8.1, "percent_of_heat_capacity_that_carries_half_the_heat": 1.7}, "frequency_below_which_heat_is_carried_cm-1": {"50%": 50, "90%": 130}, "percent_of_heat_by_frequency_cm-1": {"0 to 20": 13, "20 to 40": 25, "40 to 60": 22, "60 to 80": 12, "80 to 100": 10, "100 to 120": 6, "120 to 140": 4, "140 to 160": 3, "160 to 180": 1, "over 180": 5}, "percent_of_heat_by_branch": {"1": 18, "2": 27, "3": 18, "4": 8, "5": 3, "6": 3, "7 to 48": 23}, "modes_that_carry_the_most_heat": [{"branch": 2, "at": "q = (0, 1/7, 0)", "equivalent_wavevectors": 2, "frequency_cm-1": 18, "speed_km_per_s": 2.7, "lifetime_ps": 89, "percent_of_heat": 2.5}, {"branch": 2, "at": "q = (1/7, 1/7, 0)", "equivalent_wavevectors": 4, "frequency_cm-1": 25, "speed_km_per_s": 2.7, "lifetime_ps": 50, "percent_of_heat": 2.2}, {"branch": 3, "at": "q = (0, 1/7, 1/9)", "equivalent_wavevectors": 4, "frequency_cm-1": 45, "speed_km_per_s": 4.7, "lifetime_ps": 14, "percent_of_heat": 2.0}, {"branch": 2, "at": "q = (1/7, 0, 0)", "equivalent_wavevectors": 2, "frequency_cm-1": 17, "speed_km_per_s": 2.8, "lifetime_ps": 74, "percent_of_heat": 1.9}, {"branch": 3, "at": "q = (1/7, 1/7, 1/9)", "equivalent_wavevectors": 8, "frequency_cm-1": 51, "speed_km_per_s": 4.1, "lifetime_ps": 10, "percent_of_heat": 1.9}, {"branch": 3, "at": "q = (1/7, 0, 1/9)", "equivalent_wavevectors": 4, "frequency_cm-1": 41, "speed_km_per_s": 4.5, "lifetime_ps": 14, "percent_of_heat": 1.7}, {"branch": 3, "at": "q = (0, 1/7, 0)", "equivalent_wavevectors": 2, "frequency_cm-1": 32, "speed_km_per_s": 4.6, "lifetime_ps": 20, "percent_of_heat": 1.5}, {"branch": 2, "at": "q = (0, 0, 1/9)", "equivalent_wavevectors": 2, "frequency_cm-1": 17, "speed_km_per_s": 2.6, "lifetime_ps": 62, "percent_of_heat": 1.5}], "heat_capacity_weighted_anharmonic_linewidth_percent_of_frequency": 3.7, "cubic_forces_at_classical_thermal_displacements_percent_of_harmonic": 21, "four_phonon_percent_of_heat_carrying_phonons_scattering": 7, "tunnelling_percent_of_conductivity": 10}, "structure": {"cell": {"a": 7.745, "b": 7.073, "c": 5.701}, "sites": [["Sr", "4b", 0.2449, 0.167, 0], ["La", "2a", 0, 0.3609, 0.4941], ["Ta", "2a", 0, 0.6735, 0.9721], ["N", "2a", 0, 0.405, 0.0621], ["N", "2a", 0, 0.6662, 0.6345], ["N", "4b", 0.2183, 0.8053, 0.0495]], "relaxed_in": "r²SCAN", "starting_structure": "a calculated one from the Alexandria database"}, "ground_state": {"method": "r²SCAN", "program": "dft", "energy_above_hull_meV_per_atom": 18, "magnetic_order": "none"}, "notes_on_the_results": {"notes": ["The conductivity would be 8% higher without four-phonon scattering, and 4% lower in the relaxation-time approximation.", "Our own correction for the longest sound waves, which phono3py's mesh samples poorly, gives 10% of the conductivity.", "The grains' walls are taken to scatter every phonon. The conductivity in grains includes 0.36 W/(m K) of tunnelling, which was calculated again with the walls' scattering added to the modes' widths. The values by axis within one grain include tunnelling.", "Tunnelling isn't calculated again for the mean values without four-phonon scattering and with one isotope of each element, but is held at 0.36 W/(m K).", "By the fitted force constants, the lowest optical mode at Γ is 54 cm⁻¹, moving the atoms mostly along a, with 35% of its kinetic energy on La, 27% on Sr, 25% on Ta and 12% on N; and the lowest mode of the waves that double the cell, at q = (0, 1/2, 0), is 14 cm⁻¹, moving the atoms mostly along a, with 32% of its kinetic energy on Ta, 32% on Sr, 26% on La and 10% on N. Under 40 cm⁻¹ the fit can be off by tens of cm⁻¹, and can hide a weak instability. A mode can be low because its atoms are heavy, so these shares needn't show which atom is held most loosely.", "In its harmonic spectrum, by frozen waves, a mode at Γ or on the zone's boundary is too soft, beside the calculation's noise, to be sure of its frequency or that it's real."]}, "run_times": {"this_property": ["Drawing of randomly displaced supercells: 2 s on 4 vCPUs (AMD EPYC).", "r²SCAN single point, 76 runs: from 7 s (64 atoms, 4 k-points) to 34 s (80 atoms, 6 k-points) on 16 vCPUs, summing to 17 min.", "r²SCAN single point, 14 runs: from 18 s to 25 s (both of those: 48 atoms, 4 k-points) on 4 vCPUs (AMD EPYC), summing to 4.8 min.", "r²SCAN DFPT permittivity and Born charges with their ground state (16 atoms, 48 k-points, further k-points of its own for the field's response): 22 s on 16 vCPUs (AMD EPYC).", "phono3py and FourPhonon, phonon Boltzmann transport with three-phonon scattering and randomly sampled four-phonon processes, after a fit of force constants to given forces (16 atoms, 441 three-phonon q-points): 4.4 min on 16 vCPUs (AMD EPYC).", "Together these used 6.0 vCPU-hours."]}}